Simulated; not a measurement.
{"step": "Rh(C2H4)2(acac)* → Rh(CH3C(O)CHC(CH2)O)(C2H4)2* + H*", "covered_by": "NH*, 9 in the cell, or 5.7 a nm²", "abbreviations": {"acac": "acetylacetonate, C5H7O2"}, "face": "Rh(111)", "about": "Part of a network of reactions for the thermal atomic layer deposition of Rh on itself. The slab was cut from the crystal at rev-vdW-DF2's lattice (a = 3.811 Å), and is 6.6 Å thick, with its lowest 50% of atoms held. In rev-vdW-DF2's tests of this slab with Cl, CO and an adatom, a finer k-mesh than the energies' moved an energy of adsorption by up to 0.01 eV (0.6%), a wider cell (where the site was the same) by 0.04 eV (2.1%), and more held layers by 0.06 eV (3.0%), where the percentages are of those energies' mean size. The clean slab has no moment in rev-vdW-DF2, but r²SCAN+rVV10 has a magnetic state that is 3 meV an atom lower, which isn't used.", "method": "Plane-wave PAW DFT in our DFT code. rev-vdW-DF2 made the structures and vibrations, from starts that learned potentials proposed, and r²SCAN+rVV10, optB88-vdW and RPBE are single points on those structures. optB88-vdW is close kin to rev-vdW-DF2, so their agreement shows little. RPBE has no dispersion, so it binds large fragments too weakly, to the slab and to each other. A star marks what is adsorbed. Energies are electronic, with no zero-point energy unless they say so. PET-MAD ran with D3 dispersion. The slab is Rh100, with its lowest 50 atoms held, in a cell of 1.57 nm² by 25 Å, with a dipole correction. Its k-mesh is 2×2 shifted for structures and 3×3 for energies, which are extrapolated from a Gaussian smearing of 0.2 eV. Each energy had a search for lower electronic states. rev-vdW-DF2's also tested for a magnet, and the other methods have spin only where it found one. In a bond or a structure the slab's atoms are marked (s) and the layer's (l), and z is from the slab's highest atom under the layer alone. Atoms count as bonded within 1.22 times the sum of their covalent radii plus 0.1 Å, and hollows of different stacking aren't told apart. Wavenumbers are with the slab held still, so by the reduced mass the stretch of a bond to one of its atoms is too low, by up to about half where that atom is much the lighter. The layer is held still too, so the stretch of a heavy atom's bond to one of its light atoms can be several times too low. The layer's copies are spectators, and whatever the equation names is added to them. Every structure has that same count, which stay whole on the slab but are arranged anew, and its energy is taken against the layer alone, as its own search arranged it, which needn't be the lowest way. What is added can squeeze the spectators into the rest of a small cell, which can cost more than on a wide face at this coverage. Only a metal atom that is added, bare or in a complex, may bond to spectators, and not if one of its ligands is their like. Any other bond to one counts as another species, and so as another step. Whether such a layer would form, or last at a process's temperature, isn't tested here. Each reactant and product is at its lowest found, in a cell of its own with the whole layer. But Rh(C2H4)2(acac)* was sought by landing the free molecule, so a lower form may lie behind a barrier. A path may pass through such a form, and the values still count from the given one.", "the_layer_alone_in_rev-vdW-DF2": {"copies_by_their_bonds": {"N to 3 Rh": 9}}, "search": "The learned potential PET-MAD began 18 scans and 40 guesses with the bonds half made, tried tops in 112 further arrangements of the spectators, and refined the lowest. Another search began from a low pose of Rh(C2H4)2(acac)* that DFT had relaxed. DFT tried only the lowest few paths, and a lower one may exist. Moves between sites, of the spectators too, are taken to be faster than the step.", "known_errors": ["Against 15 barriers of small molecules on Ru, Rh, Ir and NiAl, derived from measurements (three are those of functionals that match molecular beams, one of them RPBE), the mean absolute error was 0.41 eV (46% of the mean size) in rev-vdW-DF2, 0.50 (55%) in r²SCAN+rVV10, 0.35 (39%) in optB88-vdW and 0.16 (18%) in RPBE. On average rev-vdW-DF2 put the 7 from the gas 0.56 eV (77%) too low, the 5 splittings on the surface 0.29 eV (31%) too low and the 3 recombinations 0.28 eV (22%) too high. In rev-vdW-DF2, 29 differences between them of over 0.2 eV (0.87 on average) were 58% off, and 86% had the right sign. So rev-vdW-DF2 missed our pass mark (0.2 eV and 25%, with differences under 50% off and 85% right in sign). RPBE met it. Trends between faces are barely tested. No measured case had a halogen, a precursor or a large ligand, or was on Mo or a silicide.", "In all 26 whole reactions that were checked against tabulated enthalpies (of metal halides, carbonyls and RuO₄), all four methods put the way from the gaseous precursor to the film too far uphill, by a mean 1.6 to 1.9 eV a molecule (47% to 57% of the mean size). Their spread doesn't show this error, and how it's shared among the steps is unknown.", "That check is of clean faces. Among spectators only two values were checked, water's binding among O on Ru and CO's barrier to burning among O on Rh (with 0.44 of a layer, against the measured 0.5), and the mean absolute error was 0.18 eV (20% of the mean size) in rev-vdW-DF2, 0.33 (37%) in r²SCAN+rVV10, 0.18 (21%) in optB88-vdW and 0.27 (30%) in RPBE. These are too few for a pass.", "A lower arrangement may exist. A fragment that is no step's reactant has seldom had such a start.", "Of 161 random states and tops on covered faces, a search twice as long from another seed found one lower by over 0.1 eV for 29 (18%), by 1.12 eV at most, and only a higher one for 25. It found one for 1 of the 2 that had none.", "In 14 random cases with no spin in the narrower cells, VASP's r²SCAN+rVV10 gave the saddles' heights over their two ends within 0.008 eV of this program's on average (1.0% of their mean size), and 0.04 eV at worst."], "outcome": "The top is a saddle that was converged on DFT's forces, with a negative curvature along its mode. DFT relaxations from its two sides gave the structures before and after it. Those could stop at 0.05 eV/Å, so either may be a shelf and no true minimum.", "top_above_the_reactants_eV": {"covered": {"rev-vdW-DF2": 1.17, "r²SCAN+rVV10": 0.68, "optB88-vdW": 1.47, "RPBE": 2.97, "range": "2.29 eV, 146% of their mean size (0.79 eV without RPBE)"}, "clean": {"rev-vdW-DF2": 0.45, "r²SCAN+rVV10": 0.39, "optB88-vdW": 0.54, "RPBE": 0.55}}, "top_above_the_free_molecule_eV": {"covered": {"rev-vdW-DF2": 0.01, "r²SCAN+rVV10": -0.71, "optB88-vdW": 0.05, "RPBE": 3.35, "range": "4.06 eV, 394% of their mean size (0.76 eV without RPBE)", "signs": "differ"}, "clean": {"rev-vdW-DF2": -2.02, "r²SCAN+rVV10": -2.73, "optB88-vdW": -1.94, "RPBE": 1.02}}, "rise_of_the_top_from_the_clean_face_eV": {"rev-vdW-DF2": 2.03, "r²SCAN+rVV10": 2.01, "optB88-vdW": 1.99, "RPBE": 2.33, "range": "0.34 eV, 16% of their mean size (0.04 eV without RPBE)", "signs": "agree"}, "rates": {"about": "By transition-state theory, at kT/h over the highest in free energy of the top and the two sides, with no tunnelling, diffusion or count of equivalent paths. Where two fragments meet, a constant is per site, and is to be multiplied by both coverages. The adsorbate's atoms vibrate harmonically on a rigid slab, with imaginary modes and those under 50 cm⁻¹ raised to that, which understates the entropy of what is loosely bound. They leave out the layer's own vibrations and the entropy of its arrangements. The products apart have no energy here, so no rise to them is counted.", "°C": [200, 300, 400], "forward": {"rev-vdW-DF2_zero_point_change_to_the_top_eV": -0.21, "rev-vdW-DF2_prefactor_over_the_top_at_300_°C_per_s": "4.9e+10", "log10_rate_constant_per_s": {"rev-vdW-DF2": [0.5, 2.3, 3.5], "r²SCAN+rVV10": [5.7, 6.6, 7.2], "optB88-vdW": [-2.7, -0.4, 1.3], "RPBE": [-18.6, -13.5, -9.9], "range": [24.3, 20.1, 17.1], "range_without_RPBE": [8.4, 7.0, 5.9]}}, "from_the_gas": {"about": "Of an ideal gas that is trapped at every collision, and then either leaves or takes this step, on 15 sites a nm². It assumes a free way to where the path begins, which may be a ready hole in the layer, so the real chance may be orders of magnitude lower.", "collisions_per_site_and_s_at_10_Pa": [5000.0, 4600.0, 4200.0], "log10_chance_per_collision_if_the_way_in_is_free": {"rev-vdW-DF2": [-6.4, -6.6, -6.6], "r²SCAN+rVV10": [0.0, -0.4, -1.2], "optB88-vdW": [-6.7, -6.9, -6.9], "RPBE": [-41.9, -35.9, -31.6], "range": [41.9, 35.5, 30.4], "range_without_RPBE": [6.7, 6.5, 5.7]}}}, "in_rev-vdW-DF2": {"apart": {"Rh(C2H4)2(acac)*": "it lies clear of the slab"}, "along_the_path": {"before": {"eV_against_the_top_on_the_structures_mesh": -0.66, "parting_C14–H17_Å": 1.1, "bonded": "Rh to 2 Rh; C to 1 Rh (×3); O to 1 Rh (×2)"}, "top": {"eV_against_the_top_on_the_structures_mesh": 0.0, "parting_C14–H17_Å": 1.42, "bonded": "Rh to 1 Rh; C to 1 Rh (×4); H to 2 Rh; O to 1 Rh (×2)"}, "after": {"eV_against_the_top_on_the_structures_mesh": -0.37, "parting_C14–H17_Å": 2.21, "bonded": "Rh to 1 Rh; C to 1 Rh (×4); H to 3 Rh; O to 1 Rh (×2)"}}, "at_the_top": {"bonds_to_the_slab_Å": {"Rh1–Rh(s)": [3.08], "C14–Rh(s)": [2.27], "H17–Rh(s)": [1.76, 1.97], "C18–Rh(s)": [2.24], "O19–Rh(s)": [2.17], "C20–Rh(s)": [2.15], "C22–Rh(s)": [2.25], "O27–Rh(s)": [2.15]}, "own_bonds_Å": {"Rh1–C2": 2.1, "Rh1–C5": 2.12, "C2–C5": 1.41, "Rh1–C8": 2.11, "Rh1–C11": 2.13, "C8–C11": 1.41, "C14–C18": 1.46, "Rh1–O19": 2.08, "C18–O19": 1.35, "C18–C20": 1.46, "C20–C22": 1.43, "C22–C23": 1.51, "Rh1–O27": 2.1, "C22–O27": 1.36}, "bader_charge_e": -0.52, "bader_charges_e": {"Rh1": 0.68, "C2": -0.08, "C5": -0.1, "C8": -0.08, "C11": -0.1, "C14": -0.09, "C18": 0.55, "O19": -1.05, "C20": -0.08, "C22": 0.53, "C23": 0.02, "O27": -1.03}, "work_function_eV": {"the_layer_alone": 3.68, "with_it": 3.28}, "wavenumbers_cm-1": "747i 52 61 82 88 114 123 144 147 167 200 214 234 243 258 276 288 309 374 384 391 405 416 420 425 472 496 503 545 593 662 693 716 792 800 804 845 873 885 892 902 914 941 949 969 978 994 1023 1050 1100 1171 1181 1201 1212 1215 1263 1273 1338 1386 1394 1400 1410 1415 1431 1461 1468 1484 2885 2939 2948 2986 2986 3001 3014 3018 3041 3064 3067 3069 3089 3096", "to_the_nearest_spectators_Å": ["H16–H(l) 2.32", "H13–H(l) 2.32", "H7–H(l) 2.47"], "structure_Å": "Rh1 0.00 0.00 2.65; C2 1.19 0.89 4.13; H3 1.33 0.25 5.01; H4 0.77 1.87 4.35; C5 1.98 0.69 2.98; H6 2.16 1.52 2.29; H7 2.73 -0.11 2.93; C8 -0.40 -1.54 4.03; H9 -0.21 -1.25 5.07; H10 -1.42 -1.87 3.82; C11 0.64 -1.96 3.19; H12 0.47 -2.63 2.35; H13 1.68 -1.94 3.56; C14 -1.48 4.00 2.27; H15 -0.54 4.31 2.74; H16 -2.37 4.42 2.76; H17 -1.31 4.94 1.22; C18 -1.52 2.58 1.96; O19 -0.34 1.93 1.93; C20 -2.77 1.83 2.07; H21 -3.61 2.39 2.48; C22 -2.93 0.41 2.04; C23 -4.14 -0.18 2.74; H24 -3.87 -0.35 3.80; H25 -5.01 0.49 2.68; H26 -4.42 -1.15 2.30; O27 -1.92 -0.50 1.96; Rh(s) 0.88 -0.90 -0.16; Rh(s) -1.73 3.70 0.04; Rh(s) -0.47 6.10 -0.13; Rh(s) -0.37 1.41 -0.18; Rh(s) -3.13 1.34 0.01; Rh(s) -1.79 -0.93 -0.15; H(l) -4.39 5.40 2.18; H(l) 3.43 -2.58 2.18; H(l) 5.07 -0.19 2.18"}}, "notes": ["Rh(C2H4)2(acac)* is bound differently on the clean face (Rh to 2 Rh; C to 1 Rh (×3); O to 1 Rh (×2)), so the two faces' values are of unlike states.", "In RPBE the reactant lies above the free molecule at this structure, so barriers and rates from that state mean little there."], "doubts": ["The barrier to getting through the layer from the gas has no estimate here, and may be what limits this step.", "Some of these results are doubtful; see the notes after them."], "notes_on_the_results": {"doubts": ["On PET-MAD 12 of 112 starts of Rh(C2H4)2(acac)* on the clean face broke up, so it may split as it lands. Its state is only the lowest that stayed whole."]}, "run_times": ["a search for a fragment's layers with the learned potential PET-MAD (162 atoms): 2,649 s on 16 vCPUs (AMD EPYC).", "anneals by molecular dynamics, and relaxations with a learned potential, and not DFT (118 atoms): 111 s on one shared H100.", "relaxations with a learned potential, and not DFT (118 atoms): 1 s on one shared H100.", "rev-vdW-DF2 relaxation of a slab in our DFT code, 4 runs (118 atoms): 83 to 121 s each on 16 vCPUs (AMD EPYC).", "rev-vdW-DF2 single point on a slab in our DFT code, with a search for lower electronic states, 4 runs (118 to 145 atoms): 56 to 1,176 s each on 16 vCPUs (AMD EPYC).", "a search for a fragment's poses with the learned potential PET-MAD (127 atoms): 2,050 s on 16 vCPUs (AMD EPYC).", "a search for a step's saddles with the learned potential PET-MAD, 3 runs (127 to 145 atoms): 1,677 to 2,582 s each on 16 vCPUs (AMD EPYC).", "a search for a fragment's poses among spectators with the learned potential PET-MAD (145 atoms): 1,895 s on 16 vCPUs (AMD EPYC).", "rev-vdW-DF2 search for a saddle and its ends in our DFT code, with the learned potential PET-MAD choosing the steps, 2 runs (145 atoms): 3,848 to 7,121 s each on 16 vCPUs (Intel Xeon).", "r²SCAN+rVV10 single point on a slab in our DFT code, with a search for lower electronic states, 2 runs (118 to 145 atoms): 341 to 853 s each on 16 vCPUs (AMD EPYC, Intel Xeon).", "optB88-vdW single point on a slab in our DFT code, with a search for lower electronic states, 2 runs (118 to 145 atoms): 131 to 136 s each on 16 vCPUs (AMD EPYC, Intel Xeon).", "RPBE single point on a slab in our DFT code, with a search for lower electronic states, 2 runs (118 to 145 atoms): 106 to 164 s each on 16 vCPUs (AMD EPYC, Intel Xeon).", "rev-vdW-DF2 force constants of an adsorbate by finite differences in our DFT code, 5 runs (145 atoms): 1,687 to 4,242 s each on 16 vCPUs (AMD EPYC, Intel Xeon)."]}